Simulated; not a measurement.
{"formula": "MoP4O12", "space_group": "P-1", "property": "infrared spectrum", "method": {"name": "r²SCAN+U (U = 2.7 eV on Mo), from the harmonic vibrations at Γ and the Born charges, with those charges from Berry phases, and with the electronic permittivity in HSE06", "program": "dft", "known_error": "In our tests of r²SCAN on 200 measured infrared and Raman lines of 41 crystals, half of the frequencies were within 1.6% and nine in ten within 7%, soft ones worst, but no intensity was compared with a measurement; none of those tests was on a magnet."}, "notes": ["In our tests HSE06's electronic permittivity was 5% below the measured one in MnO, and 7 to 25% below PBEsol+U's in four oxides.", "By symmetry, the optical modes are 51Ag, seen in Raman spectra alone; and 48Au, seen in infrared spectra alone.", "Only a few kinds of bond are examined in naming a mode's motion, so it may also stretch others.", "The lines are at their harmonic, transverse frequencies. Stability away from Γ wasn't calculated. Intensities are areas, averaged over directions and for a mole of the formula as it's written. A relative one has the largest as 100, and is null where symmetry forbids the line. Only the main shares of the kinetic energy are given.", "The remaining notes are on the crystal's structure and ground state.", "The gap in r²SCAN+U may be too narrow, but a U on Mo or W can also open a gap in a crystal that is really a metal.", "r²SCAN+U can choose the wrong magnetic order, or give one to a crystal that really has none.", "With a U, an order of the d orbitals can distort a crystal far more than it really does."], "values": {"infrared_active_lines": 48, "strongest_line_cm-1": 951, "its_intensity_km_per_mol": 4605, "total_intensity_km_per_mol": 18352, "highest_polar_longitudinal_frequency_cm-1": 1376, "lines": [{"frequency_cm-1": 52, "symmetry": "Ag", "relative_intensity": null, "raman_active": true, "kinetic_energy": "O 84%", "motion": "bends P₄O₁₂ groups"}, {"frequency_cm-1": 74, "symmetry": "Ag", "relative_intensity": null, "raman_active": true, "kinetic_energy": "O 82%", "motion": "bends P₄O₁₂ groups"}, {"frequency_cm-1": 79, "symmetry": "Ag", "relative_intensity": null, "raman_active": true, "kinetic_energy": "O 69%, P 30%", "motion": "turns P₄O₁₂ groups"}, {"frequency_cm-1": 90, "symmetry": "Ag", "relative_intensity": null, "raman_active": true, "kinetic_energy": "O 56%, Mo 24%, P 20%"}, {"frequency_cm-1": 98, "symmetry": "Au", "relative_intensity": 0, "raman_active": false, "kinetic_energy": "O 74%, P 26%"}, {"frequency_cm-1": 99, "symmetry": "Ag", "relative_intensity": null, "raman_active": true, "kinetic_energy": "O 82%, P 17%"}, {"frequency_cm-1": 110, "symmetry": "Ag", "relative_intensity": null, "raman_active": true, "kinetic_energy": "O 75%", "motion": "turns P₄O₁₂ groups"}, {"frequency_cm-1": 114, "symmetry": "Au", "relative_intensity": 0, "raman_active": false, "kinetic_energy": "O 76%, P 24%"}, {"frequency_cm-1": 128, "symmetry": "Au", "relative_intensity": 0, "raman_active": false, "kinetic_energy": "O 78%, P 19%", "motion": "bends P₄O₁₂ groups"}, {"frequency_cm-1": 131, "symmetry": "Ag", "relative_intensity": null, "raman_active": true, "kinetic_energy": "O 65%, P 30%", "motion": "turns P₄O₁₂ groups"}, {"frequency_cm-1": 138, "symmetry": "Ag", "relative_intensity": null, "raman_active": true, "kinetic_energy": "O 66%, Mo 17%, P 17%", "motion": "turns P₄O₁₂ groups"}, {"frequency_cm-1": 141, "symmetry": "Au", "relative_intensity": 0, "raman_active": false, "kinetic_energy": "O 80%", "motion": "bends P₄O₁₂ groups"}, {"frequency_cm-1": 153, "symmetry": "Au", "relative_intensity": 1, "raman_active": false, "kinetic_energy": "O 81%", "motion": "bends P₄O₁₂ groups"}, {"frequency_cm-1": 166, "symmetry": "Ag", "relative_intensity": null, "raman_active": true, "kinetic_energy": "O 86%", "motion": "bends P₄O₁₂ groups"}, {"frequency_cm-1": 171, "symmetry": "Au", "relative_intensity": 0, "raman_active": false, "kinetic_energy": "O 78%", "motion": "bends P₄O₁₂ groups"}, {"frequency_cm-1": 179, "symmetry": "Ag", "relative_intensity": null, "raman_active": true, "kinetic_energy": "O 69%, Mo 19%", "motion": "bends P₄O₁₂ groups"}, {"frequency_cm-1": 184, "symmetry": "Ag", "relative_intensity": null, "raman_active": true, "kinetic_energy": "O 79%", "motion": "bends P₄O₁₂ groups"}, {"frequency_cm-1": 185, "symmetry": "Au", "relative_intensity": 0, "raman_active": false, "kinetic_energy": "O 70%, P 28%"}, {"frequency_cm-1": 194, "symmetry": "Ag", "relative_intensity": null, "raman_active": true, "kinetic_energy": "O 51%, Mo 39%"}, {"frequency_cm-1": 195, "symmetry": "Au", "relative_intensity": 0, "raman_active": false, "kinetic_energy": "O 79%", "motion": "bends P₄O₁₂ groups"}, {"frequency_cm-1": 200, "symmetry": "Ag", "relative_intensity": null, "raman_active": true, "kinetic_energy": "O 41%, Mo 40%, P 20%"}, {"frequency_cm-1": 212, "symmetry": "Au", "relative_intensity": 2, "raman_active": false, "kinetic_energy": "O 52%, Mo 30%, P 17%"}, {"frequency_cm-1": 239, "symmetry": "Au", "relative_intensity": 2, "raman_active": false, "kinetic_energy": "O 84%", "motion": "bends P₄O₁₂ groups"}, {"frequency_cm-1": 248, "symmetry": "Ag", "relative_intensity": null, "raman_active": true, "kinetic_energy": "O 75%, Mo 16%", "motion": "bends P₄O₁₂ groups"}, {"frequency_cm-1": 259, "symmetry": "Au", "relative_intensity": 1, "raman_active": false, "kinetic_energy": "O 83%", "motion": "bends P₄O₁₂ groups"}, {"frequency_cm-1": 268, "symmetry": "Ag", "relative_intensity": null, "raman_active": true, "kinetic_energy": "O 71%, Mo 17%", "motion": "bends P₄O₁₂ groups"}, {"frequency_cm-1": 269, "symmetry": "Ag", "relative_intensity": null, "raman_active": true, "kinetic_energy": "O 75%, P 19%", "motion": "bends P₄O₁₂ groups"}, {"frequency_cm-1": 271, "symmetry": "Au", "relative_intensity": 3, "raman_active": false, "kinetic_energy": "O 83%", "motion": "bends P₄O₁₂ groups"}, {"frequency_cm-1": 279, "symmetry": "Au", "relative_intensity": 11, "raman_active": false, "kinetic_energy": "Mo 47%, O 45%"}, {"frequency_cm-1": 291, "symmetry": "Ag", "relative_intensity": null, "raman_active": true, "kinetic_energy": "O 72%, Mo 15%", "motion": "bends P₄O₁₂ groups"}, {"frequency_cm-1": 296, "symmetry": "Au", "relative_intensity": 0, "raman_active": false, "kinetic_energy": "O 95%", "motion": "bends P₄O₁₂ groups"}, {"frequency_cm-1": 301, "symmetry": "Au", "relative_intensity": 2, "raman_active": false, "kinetic_energy": "O 89%", "motion": "bends P₄O₁₂ groups"}, {"frequency_cm-1": 309, "symmetry": "Au", "relative_intensity": 3, "raman_active": false, "kinetic_energy": "O 75%, Mo 18%", "motion": "bends P₄O₁₂ groups"}, {"frequency_cm-1": 320, "symmetry": "Au", "relative_intensity": 0, "raman_active": false, "kinetic_energy": "O 91%", "motion": "bends P₄O₁₂ groups"}, {"frequency_cm-1": 320, "symmetry": "Ag", "relative_intensity": null, "raman_active": true, "kinetic_energy": "O 89%", "motion": "bends P₄O₁₂ groups"}, {"frequency_cm-1": 330, "symmetry": "Au", "relative_intensity": 0, "raman_active": false, "kinetic_energy": "O 93%", "motion": "bends P₄O₁₂ groups"}, {"frequency_cm-1": 343, "symmetry": "Ag", "relative_intensity": null, "raman_active": true, "kinetic_energy": "O 84%", "motion": "bends P₄O₁₂ groups"}, {"frequency_cm-1": 348, "symmetry": "Ag", "relative_intensity": null, "raman_active": true, "kinetic_energy": "O 83%", "motion": "bends P₄O₁₂ groups"}, {"frequency_cm-1": 353, "symmetry": "Ag", "relative_intensity": null, "raman_active": true, "kinetic_energy": "O 81%, P 17%", "motion": "bends P₄O₁₂ groups"}, {"frequency_cm-1": 362, "symmetry": "Au", "relative_intensity": 2, "raman_active": false, "kinetic_energy": "O 92%", "motion": "bends P₄O₁₂ groups"}, {"frequency_cm-1": 369, "symmetry": "Ag", "relative_intensity": null, "raman_active": true, "kinetic_energy": "O 74%", "motion": "bends P₄O₁₂ groups"}, {"frequency_cm-1": 375, "symmetry": "Au", "relative_intensity": 2, "raman_active": false, "kinetic_energy": "O 89%", "motion": "bends P₄O₁₂ groups"}, {"frequency_cm-1": 380, "symmetry": "Ag", "relative_intensity": null, "raman_active": true, "kinetic_energy": "O 85%", "motion": "bends P₄O₁₂ groups"}, {"frequency_cm-1": 384, "symmetry": "Au", "relative_intensity": 7, "raman_active": false, "kinetic_energy": "O 85%", "motion": "bends P₄O₁₂ groups"}, {"frequency_cm-1": 401, "symmetry": "Au", "relative_intensity": 11, "raman_active": false, "kinetic_energy": "O 78%", "motion": "bends P₄O₁₂ groups"}, {"frequency_cm-1": 410, "symmetry": "Ag", "relative_intensity": null, "raman_active": true, "kinetic_energy": "O 68%, P 30%", "motion": "bends P₄O₁₂ groups"}, {"frequency_cm-1": 419, "symmetry": "Ag", "relative_intensity": null, "raman_active": true, "kinetic_energy": "O 54%, P 46%", "motion": "bends P₄O₁₂ groups"}, {"frequency_cm-1": 434, "symmetry": "Ag", "relative_intensity": null, "raman_active": true, "kinetic_energy": "O 83%", "motion": "bends P₄O₁₂ groups"}, {"frequency_cm-1": 440, "symmetry": "Ag", "relative_intensity": null, "raman_active": true, "kinetic_energy": "O 64%, P 35%", "motion": "bends P₄O₁₂ groups"}, {"frequency_cm-1": 451, "symmetry": "Ag", "relative_intensity": null, "raman_active": true, "kinetic_energy": "O 92%", "motion": "bends P₄O₁₂ groups"}, {"frequency_cm-1": 452, "symmetry": "Au", "relative_intensity": 18, "raman_active": false, "kinetic_energy": "O 64%, P 34%", "motion": "bends P₄O₁₂ groups"}, {"frequency_cm-1": 465, "symmetry": "Ag", "relative_intensity": null, "raman_active": true, "kinetic_energy": "O 86%", "motion": "bends P₄O₁₂ groups"}, {"frequency_cm-1": 471, "symmetry": "Au", "relative_intensity": 4, "raman_active": false, "kinetic_energy": "O 84%", "motion": "bends P₄O₁₂ groups"}, {"frequency_cm-1": 471, "symmetry": "Ag", "relative_intensity": null, "raman_active": true, "kinetic_energy": "O 73%, P 24%", "motion": "bends P₄O₁₂ groups"}, {"frequency_cm-1": 482, "symmetry": "Au", "relative_intensity": 5, "raman_active": false, "kinetic_energy": "O 89%", "motion": "bends P₄O₁₂ groups"}, {"frequency_cm-1": 495, "symmetry": "Au", "relative_intensity": 7, "raman_active": false, "kinetic_energy": "O 53%, P 41%", "motion": "bends P₄O₁₂ groups"}, {"frequency_cm-1": 504, "symmetry": "Au", "relative_intensity": 0, "raman_active": false, "kinetic_energy": "O 61%, P 36%", "motion": "bends P₄O₁₂ groups"}, {"frequency_cm-1": 509, "symmetry": "Ag", "relative_intensity": null, "raman_active": true, "kinetic_energy": "O 59%, P 33%", "motion": "bends P₄O₁₂ groups"}, {"frequency_cm-1": 510, "symmetry": "Au", "relative_intensity": 0, "raman_active": false, "kinetic_energy": "O 66%, P 33%", "motion": "bends P₄O₁₂ groups"}, {"frequency_cm-1": 540, "symmetry": "Au", "relative_intensity": 7, "raman_active": false, "kinetic_energy": "O 69%, P 31%", "motion": "bends P₄O₁₂ groups"}, {"frequency_cm-1": 553, "symmetry": "Au", "relative_intensity": 3, "raman_active": false, "kinetic_energy": "O 65%, P 25%", "motion": "bends P₄O₁₂ groups"}, {"frequency_cm-1": 566, "symmetry": "Ag", "relative_intensity": null, "raman_active": true, "kinetic_energy": "O 72%, P 28%", "motion": "bends P₄O₁₂ groups"}, {"frequency_cm-1": 590, "symmetry": "Ag", "relative_intensity": null, "raman_active": true, "kinetic_energy": "O 72%, P 21%", "motion": "bends P₄O₁₂ groups"}, {"frequency_cm-1": 601, "symmetry": "Au", "relative_intensity": 0, "raman_active": false, "kinetic_energy": "O 56%, P 44%", "motion": "bends P₄O₁₂ groups"}, {"frequency_cm-1": 616, "symmetry": "Au", "relative_intensity": 0, "raman_active": false, "kinetic_energy": "O 56%, P 38%", "motion": "bends P₄O₁₂ groups"}, {"frequency_cm-1": 618, "symmetry": "Ag", "relative_intensity": null, "raman_active": true, "kinetic_energy": "O 71%, P 28%", "motion": "bends P₄O₁₂ groups"}, {"frequency_cm-1": 636, "symmetry": "Ag", "relative_intensity": null, "raman_active": true, "kinetic_energy": "O 70%, P 25%", "motion": "bends P₄O₁₂ groups"}, {"frequency_cm-1": 667, "symmetry": "Ag", "relative_intensity": null, "raman_active": true, "kinetic_energy": "P 49%, O 48%", "motion": "stretches P–O symmetrically"}, {"frequency_cm-1": 680, "symmetry": "Ag", "relative_intensity": null, "raman_active": true, "kinetic_energy": "P 51%, O 49%", "motion": "stretches P–O symmetrically"}, {"frequency_cm-1": 697, "symmetry": "Au", "relative_intensity": 0, "raman_active": false, "kinetic_energy": "P 65%, O 35%", "motion": "stretches P–O"}, {"frequency_cm-1": 710, "symmetry": "Au", "relative_intensity": 5, "raman_active": false, "kinetic_energy": "P 63%, O 36%", "motion": "stretches P–O"}, {"frequency_cm-1": 722, "symmetry": "Au", "relative_intensity": 5, "raman_active": false, "kinetic_energy": "P 51%, O 49%", "motion": "stretches P–O"}, {"frequency_cm-1": 727, "symmetry": "Au", "relative_intensity": 6, "raman_active": false, "kinetic_energy": "O 53%, P 47%", "motion": "stretches P–O"}, {"frequency_cm-1": 755, "symmetry": "Ag", "relative_intensity": null, "raman_active": true, "kinetic_energy": "P 69%, O 31%", "motion": "stretches P–O"}, {"frequency_cm-1": 787, "symmetry": "Ag", "relative_intensity": null, "raman_active": true, "kinetic_energy": "P 69%, O 31%", "motion": "stretches P–O"}, {"frequency_cm-1": 923, "symmetry": "Ag", "relative_intensity": null, "raman_active": true, "kinetic_energy": "O 81%, P 19%", "motion": "stretches P–O antisymmetrically"}, {"frequency_cm-1": 930, "symmetry": "Ag", "relative_intensity": null, "raman_active": true, "kinetic_energy": "O 81%, P 19%", "motion": "stretches P–O antisymmetrically"}, {"frequency_cm-1": 951, "symmetry": "Au", "relative_intensity": 100, "raman_active": false, "kinetic_energy": "O 72%, P 28%", "motion": "stretches P–O"}, {"frequency_cm-1": 979, "symmetry": "Au", "relative_intensity": 21, "raman_active": false, "kinetic_energy": "O 74%, P 26%", "motion": "stretches P–O"}, {"frequency_cm-1": 984, "symmetry": "Ag", "relative_intensity": null, "raman_active": true, "kinetic_energy": "O 72%, P 28%", "motion": "stretches P–O"}, {"frequency_cm-1": 1011, "symmetry": "Ag", "relative_intensity": null, "raman_active": true, "kinetic_energy": "O 73%, P 27%", "motion": "stretches P–O"}, {"frequency_cm-1": 1015, "symmetry": "Au", "relative_intensity": 40, "raman_active": false, "kinetic_energy": "O 77%, P 23%", "motion": "stretches P–O"}, {"frequency_cm-1": 1040, "symmetry": "Au", "relative_intensity": 26, "raman_active": false, "kinetic_energy": "O 77%, P 23%", "motion": "stretches P–O"}, {"frequency_cm-1": 1087, "symmetry": "Ag", "relative_intensity": null, "raman_active": true, "kinetic_energy": "O 93%", "motion": "stretches P–O"}, {"frequency_cm-1": 1097, "symmetry": "Ag", "relative_intensity": null, "raman_active": true, "kinetic_energy": "O 95%", "motion": "stretches P–O"}, {"frequency_cm-1": 1100, "symmetry": "Au", "relative_intensity": 5, "raman_active": false, "kinetic_energy": "O 82%, P 17%", "motion": "stretches P–O"}, {"frequency_cm-1": 1105, "symmetry": "Au", "relative_intensity": 25, "raman_active": false, "kinetic_energy": "O 78%, P 22%", "motion": "stretches P–O"}, {"frequency_cm-1": 1128, "symmetry": "Au", "relative_intensity": 0, "raman_active": false, "kinetic_energy": "O 84%, P 16%", "motion": "stretches P–O"}, {"frequency_cm-1": 1129, "symmetry": "Ag", "relative_intensity": null, "raman_active": true, "kinetic_energy": "O 73%, P 26%", "motion": "stretches P–O"}, {"frequency_cm-1": 1143, "symmetry": "Au", "relative_intensity": 4, "raman_active": false, "kinetic_energy": "O 83%, P 17%", "motion": "stretches P–O"}, {"frequency_cm-1": 1191, "symmetry": "Ag", "relative_intensity": null, "raman_active": true, "kinetic_energy": "O 61%, P 39%", "motion": "stretches P–O"}, {"frequency_cm-1": 1195, "symmetry": "Ag", "relative_intensity": null, "raman_active": true, "kinetic_energy": "O 68%, P 32%", "motion": "stretches P–O"}, {"frequency_cm-1": 1198, "symmetry": "Au", "relative_intensity": 41, "raman_active": false, "kinetic_energy": "O 65%, P 35%", "motion": "stretches P–O"}, {"frequency_cm-1": 1243, "symmetry": "Ag", "relative_intensity": null, "raman_active": true, "kinetic_energy": "O 68%, P 32%", "motion": "stretches P–O"}, {"frequency_cm-1": 1303, "symmetry": "Au", "relative_intensity": 0, "raman_active": false, "kinetic_energy": "O 62%, P 38%", "motion": "stretches P–O antisymmetrically"}, {"frequency_cm-1": 1327, "symmetry": "Ag", "relative_intensity": null, "raman_active": true, "kinetic_energy": "O 59%, P 41%", "motion": "stretches P–O"}, {"frequency_cm-1": 1330, "symmetry": "Au", "relative_intensity": 15, "raman_active": false, "kinetic_energy": "O 59%, P 41%", "motion": "stretches P–O"}, {"frequency_cm-1": 1342, "symmetry": "Au", "relative_intensity": 7, "raman_active": false, "kinetic_energy": "O 60%, P 40%", "motion": "stretches P–O antisymmetrically"}, {"frequency_cm-1": 1348, "symmetry": "Ag", "relative_intensity": null, "raman_active": true, "kinetic_energy": "O 59%, P 41%", "motion": "stretches P–O"}]}, "structure": {"cell": {"a": 7.295, "b": 7.393, "c": 9.691, "alpha": 107.51, "beta": 99.79, "gamma": 111.21}, "sites": [["Mo", "2i", 0.0571, 0.3028, 0.2497], ["P", "2i", 0.2615, 0.7868, 0.5242], ["P", "2i", 0.2639, 0.2342, 0.9707], ["P", "2i", 0.2799, 0.0045, 0.3145], ["P", "2i", 0.3105, 0.534, 0.8154], ["O", "2i", 0.0956, 0.7378, 0.598], ["O", "2i", 0.1362, 0.5955, 0.8315], ["O", "2i", 0.1517, 0.0007, 0.9033], ["O", "2i", 0.1704, 0.8227, 0.1702], ["O", "2i", 0.2092, 0.3521, 0.1014], ["O", "2i", 0.242, 0.1999, 0.3397], ["O", "2i", 0.2451, 0.9586, 0.4626], ["O", "2i", 0.2487, 0.3169, 0.8401], ["O", "2i", 0.2603, 0.6089, 0.3998], ["O", "2i", 0.3676, 0.5133, 0.6769], ["O", "2i", 0.4753, 0.9169, 0.6546], ["O", "2i", 0.4961, 0.702, 0.9707]], "relaxed_in": "r²SCAN+U (U = 2.7 eV on Mo)", "starting_structure": "a calculated one from the Alexandria database"}, "ground_state": {"method": "r²SCAN+U", "program": "dft", "energy_above_hull_meV_per_atom": 17, "magnetic_order": "antiferromagnetic"}, "notes_on_the_results": {"notes": ["The Born charges, as means over directions and each element's atoms, are 5.24 for Mo, 4.12 for P and −1.81 for O. A line's dipole needn't follow from the mean Born charges, since their principal values run from 4.28 to 6.17 for Mo, from 2.71 to 5.25 for P and from −4.29 to −0.78 for O.", "The remaining notes are on the crystal's structure and ground state.", "The crystal's relaxation began in space group C2/c with 34 atoms in the primitive cell, and didn't keep that symmetry.", "Another structure of this formula, one from the Materials Project in space group C2/c, lies 6 meV per atom below the crystal."]}, "run_times": {"this_property": ["r²SCAN+U finite-difference Γ-point phonons with their ground state (34 atoms, 48 k-points, spin-polarised): 3.2 h on 16 vCPUs (Intel Xeon).", "r²SCAN+U single point with Berry-phase polarisation, 103 runs (34 atoms, 48 k-points, spin-polarised): 28 s to 1.9 min each on 16 vCPUs, summing to 1.7 h.", "HSE06 single point (34 atoms, 18 k-points, spin-polarised): 9.6 min on 16 vCPUs (Intel Xeon).", "HSE06 DFPT permittivity and Born charges with their ground state (34 atoms, 18 k-points, further k-points of its own for the field's response, spin-polarised): 24 min on 32 vCPUs (Intel Xeon).", "Together these used 94 vCPU-hours."]}}